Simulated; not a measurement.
{"material": "amorphous SiO₂/largely crystalline HfO₂ with an oxide layer of 50% B and 50% Pa, at 3.6×10¹⁴ cations/cm²", "family": "thinner and thicker dipole layers between amorphous silica and largely crystalline hafnia", "design": {"dopant": "Pa", "codopant": "B", "share": 50, "cations": 4}, "added_cations_1e14_per_cm2": {"B": 1.81, "Pa": 1.81}, "method": "Learned potentials made this structure. NEP89 quenched the two films, and PET-MAD relaxed them, and then, with every mass set to 25 u, melted the middle of the stack at 5000 K, held it at 3200 K for 4.5 ps, cooled it to 1400 K in 9 ps and then to 100 K, and relaxed it. r²SCAN at 500 eV (PAW, Γ point, dipole correction) then relaxed it for up to 12 steps, towards 0.12 eV/Å. Atoms tagged 0 stayed where the potentials put them, and those tagged 2 moved as one body. The undoped stacks' and crystalline oxides' values were calculated beforehand in the DFT code, with the same PAW files. A threshold shift is the vacuum step of a blank, which is the same stack with a layer of HfO₂, less this stack's. The blank's layer has as many cations as this one. What HSE06 adds to the blank is taken from a blank with eight. No cell was tested for whether bonds still join the silica to the hafnia.", "check_against_measurements": "At this dose the method failed its check. With La, Al and Y, mean shifts from the blank were 0.165 V off, where predicting no shift gives 0.166, though the three came out in the measured order. From the stack with no layer, which wasn't the check's zero, they were 0.05 V off. The measured values were interpolated or scaled from other doses, and the other elements and quantities are unchecked at this one. No measured shift was compared for B. No measured shift was compared for Pa.", "limits": "There is no silicon channel, gate metal or fixed charge, and the layer was put at the interface by hand. The potentials have no explicit long-range electrostatics. PET-MAD's energies favour large dipoles more than r²SCAN's do, so it probably exaggerates differences between layers. The slab's free faces can set its gap. The melt's height is fixed by an assumed volume for each oxide, which the added thickness mostly repeats.", "note": "This is one small glass. Its step scatters from glass to glass by 0.6 to 1.2 V, depending on the layer, so only the mean of many is a prediction. A state's shares are as the DFT code divides it among the atoms, and another division would give other shares.", "zero_of_the_shifts": "The blank only adds HfO₂ to HfO₂, which should shift nothing, yet its vacuum step lies 0.21 ± 0.05 V from that of the stack with no layer, for an unknown cause. So the zero of these shifts is unsure by about that much, and those from the blank were mostly more negative than the measured ones.", "threshold_shift_of_all_cells_V": {"mean": -0.231, "standard_error": 0.065, "cells": 126, "mean_from_the_stack_with_no_layer": -0.014}, "r2SCAN": {"vacuum_step_hafnia_less_silica_eV": -1.626, "slab_gap_eV": 3.278, "highest_filled_state_shares": {"O": 0.95, "Si": 0.0, "Hf": 0.05, "B": 0.0, "Pa": 0.0}, "lowest_empty_state_shares": {"O": 0.12, "Si": 0.0, "Hf": 0.01, "B": 0.0, "Pa": 0.87}, "threshold_shift_V": -0.268, "largest_force_left_eV_per_angstrom": 0.712, "dopants": {"B": {"effective_coordination_number": 2.9, "oxygen_bond_angstrom": 1.361, "share_of_its_oxygens_on_Si": 0.2, "share_of_its_oxygens_on_Hf": 0.4}, "Pa": {"effective_coordination_number": 5.14, "oxygen_bond_angstrom": 2.156, "share_of_its_oxygens_on_Si": 0.2, "share_of_its_oxygens_on_Hf": 0.6}}, "Si_O_Si_bridges": 45, "oxygens_on_one_Si": 6, "O_O_bonds": 0}, "structure_from_the_learned_potentials": {"cell_angstrom": [10.5, 10.5, 28.0], "elements": "O O O Si O Si O Si O O O Si Si O Si O Si O O Si O O O Si Si O O O Si Si O Si O Si O Si O Si O Si O O Si O Si O O O O Si O O O O O O O O O O Si O Si O Si O O O O O Si O O O O O Hf O Hf Hf Hf Hf O O O O Hf O O Hf O O Hf O O Hf O O Hf O O O Hf O O O O Hf O Hf Hf O O O Hf O Hf O Hf O Hf O O Hf O O O O O O O O O O Hf Hf O Hf O Hf O O Hf O O O B Pa Pa B O O O O O O", "tags": "000101100101110000010110110111000110101010011011010010101100001101010001111121112211212122222212221121112121221222111212111222212112112122122112111111111111", "positions_angstrom": [[5.747, 2.725, 7.693], [1.735, 3.892, 5.724], [0.318, 4.396, 7.871], [6.245, 3.066, 9.2], [6.294, 5.914, 7.553], [4.465, 3.414, 11.629], [1.29, 3.713, 10.064], [0.259, 4.372, 6.243], [9.318, 0.576, 5.462], [8.39, 5.274, 12.605], [5.131, 6.697, 5.457], [9.788, 8.559, 11.311], [0.56, 4.969, 9.341], [0.472, 1.981, 12.075], [8.843, 1.992, 6.123], [10.344, 5.91, 5.84], [7.461, 5.685, 8.655], [9.013, 8.357, 6.102], [1.593, 8.544, 7.826], [6.803, 7.881, 10.688], [6.5, 4.325, 5.502], [5.643, 8.782, 9.93], [9.958, 9.962, 12.153], [5.953, 2.95, 6.104], [1.585, 7.951, 9.328], [6.32, 7.493, 12.198], [3.918, 0.04, 8.689], [9.749, 5.287, 10.267], [9.807, 5.557, 11.9], [4.261, 8.936, 9.063], [9.634, 3.344, 5.633], [9.035, 6.769, 6.304], [1.346, 0.962, 8.495], [1.321, 3.301, 11.631], [5.602, 2.436, 12.289], [6.416, 5.857, 5.923], [0.362, 8.636, 10.101], [2.049, 9.017, 6.344], [6.706, 1.752, 10.039], [10.226, 0.905, 8.526], [6.996, 6.465, 9.959], [4.352, 7.884, 7.796], [3.193, 3.701, 6.452], [1.458, 6.329, 9.307], [4.009, 4.677, 14.165], [0.735, 9.336, 5.486], [3.018, 8.398, 9.981], [4.416, 4.746, 12.591], [9.304, 1.963, 7.692], [6.749, 1.428, 11.652], [8.743, 6.346, 7.877], [9.842, 10.011, 7.799], [0.599, 4.597, 12.386], [4.4, 3.028, 5.539], [8.264, 8.582, 10.73], [3.531, 5.275, 6.933], [4.996, 3.701, 10.106], [2.911, 2.921, 11.821], [7.236, 1.981, 5.788], [2.794, 10.474, 6.451], [9.833, 9.723, 6.199], [7.792, 6.409, 5.349], [9.739, 1.005, 11.637], [8.307, 1.622, 12.127], [3.943, 6.858, 6.559], [9.712, 0.978, 10.03], [7.516, 4.09, 8.972], [10.166, 7.16, 12.065], [2.828, 7.73, 5.746], [3.059, 2.506, 7.574], [2.815, 0.906, 7.804], [6.32, 10.448, 12.123], [5.874, 7.765, 14.759], [2.214, 8.414, 19.03], [2.51, 1.212, 17.409], [2.163, 3.087, 19.105], [0.477, 5.714, 22.221], [2.357, 6.261, 17.394], [7.108, 6.238, 13.881], [9.128, 4.29, 17.036], [2.228, 8.378, 21.116], [7.476, 5.714, 22.221], [1.449, 7.7, 14.639], [7.588, 2.872, 16.723], [7.477, 6.967, 20.637], [10.456, 0.131, 18.18], [9.226, 8.378, 21.119], [6.798, 0.093, 17.726], [7.474, 4.243, 20.833], [5.723, 3.127, 21.123], [0.475, 9.493, 20.833], [9.225, 4.566, 22.648], [7.478, 0.462, 22.227], [7.474, 1.716, 20.645], [9.085, 8.284, 19.087], [0.476, 0.461, 22.227], [5.731, 9.815, 22.648], [2.226, 4.564, 22.65], [3.878, 2.4, 18.346], [8.501, 7.544, 14.161], [7.479, 9.495, 20.83], [5.846, 8.184, 18.941], [7.515, 6.842, 18.517], [5.528, 6.23, 17.495], [5.721, 1.759, 22.599], [0.096, 5.356, 15.608], [2.224, 7.007, 22.588], [9.396, 7.012, 15.798], [5.726, 7.009, 22.591], [3.975, 5.714, 22.219], [1.911, 4.764, 16.27], [3.973, 4.241, 20.831], [9.224, 9.813, 22.651], [9.228, 1.757, 22.599], [7.426, 1.765, 18.4], [4.078, 8.69, 16.994], [6.026, 9.01, 16.743], [2.224, 1.754, 22.601], [3.858, 7.27, 18.304], [5.724, 4.568, 22.645], [0.347, 8.763, 18.399], [3.879, 4.143, 17.392], [7.45, 4.843, 18.219], [2.224, 3.124, 21.126], [0.476, 6.966, 20.635], [3.976, 6.967, 20.635], [2.229, 9.812, 22.646], [5.455, 4.851, 14.891], [9.228, 7.007, 22.593], [5.807, 2.853, 18.913], [7.766, 7.93, 16.805], [0.476, 1.714, 20.644], [0.534, 3.308, 16.954], [5.385, 10.246, 15.237], [9.224, 3.126, 21.124], [0.649, 1.924, 18.446], [3.973, 1.715, 20.643], [5.729, 8.378, 21.116], [9.269, 2.77, 18.822], [3.978, 0.461, 22.226], [3.981, 9.494, 20.832], [9.457, 6.167, 17.749], [5.912, 4.351, 16.891], [0.476, 4.241, 20.833], [0.233, 8.55, 16.365], [3.698, 0.332, 13.43], [1.24, 8.825, 15.404], [5.092, 9.151, 13.321], [3.464, 0.967, 15.374], [2.605, 7.193, 14.093], [1.848, 9.993, 15.308], [2.929, 5.9, 14.564], [3.367, 7.825, 13.218], [7.931, 5.353, 15.612], [3.058, 3.508, 14.808], [4.844, 2.039, 16.506]]}, "structure_after_r2SCAN": {"cell_angstrom": [10.5, 10.5, 28.0], "elements": "O O O Si O Si O Si O O O Si Si O Si O Si O O Si O O O Si Si O O O Si Si O Si O Si O Si O Si O Si O O Si O Si O O O O Si O O O O O O O O O O Si O Si O Si O O O O O Si O O O O O Hf O Hf Hf Hf Hf O O O O Hf O O Hf O O Hf O O Hf O O Hf O O O Hf O O O O Hf O Hf Hf O O O Hf O Hf O Hf O Hf O O Hf O O O O O O O O O O Hf Hf O Hf O Hf O O Hf O O O B Pa Pa B O O O O O O", "tags": "000101100101110000010110110111000110101010011011010010101100001101010001111121112211212122222212221121112121221222111212111222212112112122122112111111111111", "positions_angstrom": [[5.747, 2.725, 7.693], [1.735, 3.892, 5.724], [0.318, 4.396, 7.871], [6.234, 3.106, 9.187], [6.294, 5.914, 7.553], [4.583, 3.581, 11.673], [1.373, 3.782, 10.069], [0.259, 4.372, 6.243], [9.318, 0.576, 5.462], [8.548, 5.458, 12.704], [5.131, 6.697, 5.457], [9.868, 8.66, 11.299], [0.593, 4.999, 9.332], [0.575, 2.076, 12.041], [8.843, 1.992, 6.123], [10.344, 5.91, 5.84], [7.461, 5.685, 8.655], [9.013, 8.357, 6.102], [1.593, 8.544, 7.826], [6.88, 7.958, 10.642], [6.5, 4.325, 5.502], [5.723, 8.822, 9.849], [10.013, 10.063, 12.154], [5.953, 2.95, 6.104], [1.63, 7.982, 9.33], [6.443, 7.693, 12.19], [3.918, 0.04, 8.689], [9.804, 5.324, 10.297], [9.935, 5.668, 11.911], [4.3, 8.945, 9.049], [9.634, 3.344, 5.633], [9.035, 6.769, 6.304], [1.346, 0.962, 8.495], [1.426, 3.414, 11.642], [5.751, 2.602, 12.284], [6.416, 5.857, 5.923], [0.445, 8.74, 10.099], [2.049, 9.017, 6.344], [6.749, 1.813, 10.006], [10.226, 0.905, 8.526], [7.043, 6.502, 9.964], [4.352, 7.884, 7.796], [3.193, 3.701, 6.452], [1.47, 6.367, 9.289], [4.266, 5.036, 14.201], [0.735, 9.336, 5.486], [3.072, 8.392, 9.97], [4.631, 4.932, 12.615], [9.304, 1.963, 7.692], [6.866, 1.588, 11.61], [8.743, 6.346, 7.877], [9.842, 10.011, 7.799], [0.706, 4.702, 12.404], [4.4, 3.028, 5.539], [8.361, 8.631, 10.677], [3.531, 5.275, 6.933], [5.034, 3.787, 10.109], [3.024, 3.121, 11.883], [7.236, 1.981, 5.788], [2.794, 10.474, 6.451], [9.833, 9.723, 6.199], [7.792, 6.409, 5.349], [9.827, 1.109, 11.629], [8.412, 1.774, 12.115], [3.943, 6.858, 6.559], [9.742, 1.023, 10.032], [7.516, 4.09, 8.972], [10.3, 7.268, 12.049], [2.828, 7.73, 5.746], [3.059, 2.506, 7.574], [2.815, 0.906, 7.804], [6.444, 10.589, 11.997], [5.952, 7.951, 14.698], [2.482, 9.274, 19.033], [2.736, 2.036, 17.468], [2.486, 3.927, 19.156], [0.759, 6.67, 22.274], [2.88, 6.942, 17.374], [7.299, 6.577, 13.845], [9.435, 5.127, 17.128], [2.51, 9.334, 21.169], [7.757, 6.67, 22.274], [1.879, 8.249, 14.778], [7.826, 3.743, 16.806], [7.759, 7.923, 20.69], [10.858, 0.911, 18.21], [9.508, 9.334, 21.172], [7.798, 0.942, 17.983], [7.756, 5.199, 20.886], [6.005, 4.083, 21.176], [0.757, 10.449, 20.886], [9.506, 5.522, 22.701], [7.759, 1.418, 22.28], [7.756, 2.672, 20.698], [9.333, 9.167, 19.142], [0.758, 1.417, 22.28], [6.012, 10.771, 22.701], [2.508, 5.52, 22.703], [4.198, 3.068, 18.49], [8.603, 8.033, 14.033], [7.76, 10.451, 20.882], [6.114, 9.188, 18.977], [7.818, 7.7, 18.58], [5.766, 7.002, 17.78], [6.003, 2.715, 22.652], [0.344, 6.153, 15.727], [2.506, 7.963, 22.641], [9.484, 7.756, 15.748], [6.008, 7.966, 22.643], [4.256, 6.67, 22.272], [2.218, 5.452, 16.299], [4.254, 5.197, 20.883], [9.506, 10.769, 22.704], [9.509, 2.713, 22.652], [7.764, 2.75, 18.529], [4.446, 9.671, 16.974], [6.512, 10.225, 17.103], [2.505, 2.71, 22.654], [4.157, 8.225, 18.323], [6.005, 5.525, 22.698], [0.59, 9.524, 18.377], [4.277, 4.596, 17.22], [7.796, 5.7, 18.34], [2.506, 4.08, 21.178], [0.757, 7.922, 20.688], [4.258, 7.923, 20.688], [2.51, 10.768, 22.699], [5.724, 5.279, 14.915], [9.51, 7.964, 22.646], [6.07, 3.816, 18.984], [7.903, 8.765, 16.805], [0.758, 2.67, 20.696], [0.815, 4.112, 17.032], [6.046, 10.742, 15.214], [9.506, 4.082, 21.177], [0.981, 2.737, 18.505], [4.255, 2.671, 20.696], [6.01, 9.334, 21.169], [9.586, 3.678, 18.894], [4.26, 1.418, 22.279], [4.262, 10.45, 20.885], [9.688, 7.061, 17.771], [6.232, 5.228, 17.013], [0.758, 5.197, 20.886], [0.424, 9.142, 16.35], [3.966, 0.586, 13.82], [1.55, 9.341, 15.529], [5.468, 9.458, 13.495], [3.883, 1.219, 15.708], [2.943, 7.69, 14.095], [2.127, 10.523, 15.626], [3.23, 6.353, 14.521], [3.63, 8.298, 13.156], [8.126, 6.086, 15.726], [3.327, 3.925, 14.907], [5.305, 1.76, 17.291]]}, "run_times": ["melt and quench of 2 cells with the learned potential PET-MAD, 64 runs (156 atoms): 2,902 to 4,770 s each on 4 vCPUs (AMD EPYC).", "r²SCAN relaxation, 127 runs (156 atoms): 248 to 3,036 s each on 16 vCPUs (AMD EPYC, Intel Xeon).", "HSE06 single point, 4 runs (156 atoms): 382 to 562 s each on 16 vCPUs (AMD EPYC)."]}